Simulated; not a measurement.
{"material": "amorphous Si₅₀Sr₄₀Ca₁₀ oxynitride with 35% N", "family": "silicate glasses and oxynitrides", "design": {"base": "Si", "second": "Sr", "second_percent": 40, "third": "Ca", "third_percent": 10, "fourth": null, "fourth_percent": 0, "nitrogen": 35}, "nominal_atomic_percent": {"Ca": 4.39, "N": 19.63, "O": 36.45, "Si": 21.96, "Sr": 17.57}, "method": "One cell of this glass, which learned potentials quenched from the melt and DFT then relaxed. One cell's values scatter about the glass's. Springs kept the hot anions from pairing. So fast a quench leaves more disorder than a real glass has, and the composition may really crystallise or unmix. VASP then calculated the cells in r²SCAN+rVV10 at one k-point, without spin. A cell counts as relaxed if no force is over 0.15 eV/Å. A learned potential proposes how the ions follow a strain or a field, and directions in which it slides are pinned. That can leave one cell's modulus a fifth too high. The moduli are Voigt's averages, an upper bound. Neighbours are counted within 1.32 times the cation's usual distance to its three nearest anions, and their means are over the cations. The mean bond length averages each kind of bond's median. The formation energy is from the elements' crystals and molecules, whose runs had their own cutoff and k-meshes, with no correction. The electrons' responses are plain r²SCAN's. The spectrum is of independent electrons on a finer mesh, with the empty bands raised by HSE06's shift. Tauc's line is fitted where α is 30,000 to 200,000 per cm, and no gap is given where it ends well below the cells' lowest transitions. The index is at 633 nm, from ε∞ in a finite field, with that spectrum's dispersion.", "check_against_measurements": {"summary": "Against measurements on dense films and bulk glasses of oxides and oxynitrides, this method's mean error, and its root-mean-square error in a change, were: density 1% low and 5% (45 cases); Young's modulus 18% low and 21% (29 cases); index 1% high and 3% (34 cases); dielectric constant κ 3% low and 37% (76 cases); Tauc gap 13% low and 23% (31 cases, and 1 with no value). Over amorphous materials of all sorts, they were 1% high and 2% for 50 bond lengths, and 1% high and 13% for 53 coordination numbers. No formation energy or thermal conductivity was compared.", "properties": {"density": {"bar": "met", "least_change_taken_as_resolved": "12%"}, "Young's modulus": {"bar": "missed, with an error in a change of 21% (23% among films), against a bar of 11% and 64% for predicting no change", "least_change_taken_as_resolved": "26%"}, "refractive index": {"bar": "missed, with an error in a change of 4.1% among films, against a bar of 3.5% and 19% for predicting no change", "least_change_taken_as_resolved": "7%"}, "dielectric constant κ": {"bar": "missed, with an error in a change of 37% (45% among films), against a bar of 15% and 90% for predicting no change", "least_change_taken_as_resolved": "45%"}, "Tauc gap": {"bar": "missed, with an error in a change of 23%, against a bar of 9% and 39% for predicting no change", "least_change_taken_as_resolved": "26%"}, "mean bond length": {"bar": "missed, with an error in a change of 2.7% among films, against a bar of 2% and 22% for predicting no change", "least_change_taken_as_resolved": "4%"}, "mean coordination number": {"bar": "missed, with an error in a change of 13% (15% among films), against a bar of 10% and 69% for predicting no change", "least_change_taken_as_resolved": "17%"}}}, "atoms_in_the_cell": {"Ca": 4, "N": 20, "O": 36, "Si": 22, "Sr": 18}, "density_g_per_cm3": 3.722, "youngs_modulus_gpa": 72.886, "mean_coordination": 5.273, "mean_bond_length_angstrom": 2.243, "formation_energy_ev_per_atom": -2.513, "static_dielectric_constant": 11.514, "refractive_index": 1.816, "tauc_gap_ev": 4.776, "bulk_modulus_gpa": 69.84, "shear_modulus_gpa": 27.482, "electronic_dielectric_constant": 3.212, "hse06_gap_between_levels_at_gamma_ev": 3.974, "failures": [], "structure_from_the_learned_potential": {"cubic_cell_side_angstrom": 11.3, "positions_angstrom": {"Ca": [[0.48, 1.339, 7.041], [3.155, 1.385, 8.863], [8.215, 3.862, 7.271], [7.597, 5.36, 4.016]], "N": [[5.316, 8.281, 7.699], [6.379, 10.802, 8.137], [2.94, 7.521, 8.962], [7.172, 9.306, 5.812], [0.767, 1.305, 9.249], [7.495, 1.371, 4.117], [0.177, 2.481, 0.478], [7.839, 9.982, 2.267], [3.465, 1.14, 4.706], [3.433, 8.564, 0.375], [9.985, 2.497, 2.948], [10.159, 3.06, 5.886], [0.474, 5.302, 4.896], [3.031, 4.087, 4.529], [7.296, 10.747, 10.856], [1.069, 4.356, 2.287], [1.953, 10.364, 1.465], [7.752, 8.488, 9.219], [1.059, 2.5, 4.259], [6.931, 6.028, 8.164]], "O": [[0.002, 8.986, 7.267], [9.116, 5.6, 5.604], [6.165, 6.764, 5.401], [2.023, 7.879, 2.89], [5.452, 7.294, 10.205], [2.68, 2.895, 10.587], [9.059, 10.79, 8.692], [3.49, 5.926, 11.129], [4.407, 5.83, 7.269], [10.401, 6.23, 9.805], [6.318, 4.126, 0.203], [2.952, 7.628, 6.169], [3.44, 11.107, 10.415], [5.725, 5.383, 2.602], [8.024, 7.674, 3.808], [10.279, 8.95, 3.276], [8.869, 7.602, 1.365], [9.997, 4.76, 1.281], [10.802, 5.213, 7.433], [0.719, 7.906, 0.629], [2.457, 11.097, 6.999], [0.692, 4.095, 9.455], [4.716, 10.277, 5.911], [9.321, 3.854, 9.286], [2.303, 2.677, 6.787], [8.062, 1.286, 1.344], [7.376, 1.87, 7.38], [10.707, 0.564, 4.933], [5.541, 8.477, 3.582], [7.489, 3.583, 2.513], [4.711, 10.798, 1.401], [6.383, 4.409, 6.038], [4.75, 1.285, 6.984], [4.993, 2.793, 2.074], [9.826, 10.766, 0.508], [5.458, 2.067, 9.225]], "Si": [[3.398, 10.346, 0.536], [1.946, 8.636, 1.44], [10.579, 4.824, 9.026], [6.009, 5.791, 6.766], [8.259, 10.936, 0.939], [7.646, 10.216, 9.269], [3.739, 0.28, 6.12], [10.692, 2.165, 4.527], [10.476, 4.739, 5.809], [8.239, 2.091, 2.849], [6.694, 8.175, 4.669], [6.072, 1.206, 7.995], [5.917, 9.668, 6.909], [10.926, 3.498, 1.726], [6.434, 7.535, 8.843], [1.393, 4.221, 3.931], [1.062, 2.558, 10.316], [3.812, 7.477, 7.524], [6.016, 4.022, 1.786], [3.745, 7.367, 10.458], [8.804, 8.659, 2.647], [2.542, 2.526, 5.158]], "Sr": [[4.758, 4.449, 9.753], [8.346, 5.469, 11.101], [5.743, 10.92, 3.578], [2.012, 5.16, 6.945], [5.495, 2.767, 4.648], [1.547, 9.788, 8.947], [5.718, 1.296, 0.133], [10.002, 8.582, 10.69], [1.225, 9.177, 5.341], [9.646, 1.366, 10.146], [3.89, 6.577, 3.829], [2.625, 2.207, 1.859], [9.316, 7.714, 7.17], [1.209, 5.562, 0.039], [6.07, 8.645, 0.998], [11.039, 6.653, 2.748], [8.565, 0.165, 6.061], [11.112, 11.206, 2.431]]}}, "structure_relaxed_by_dft": {"cubic_cell_side_angstrom": 11.274, "positions_angstrom": {"Ca": [[0.492, 1.315, 7.018], [3.141, 1.387, 8.835], [8.201, 3.85, 7.26], [7.599, 5.366, 3.969]], "N": [[5.294, 8.247, 7.705], [6.365, 10.759, 8.126], [2.925, 7.427, 8.961], [7.155, 9.264, 5.815], [0.744, 1.279, 9.234], [7.473, 1.37, 4.154], [0.113, 2.548, 0.437], [7.811, 9.986, 2.265], [3.471, 1.13, 4.681], [3.435, 8.517, 0.387], [9.946, 2.493, 2.951], [10.142, 3.079, 5.89], [0.492, 5.307, 4.896], [3.032, 4.066, 4.482], [7.293, 10.762, 10.82], [1.034, 4.356, 2.281], [1.95, 10.336, 1.44], [7.716, 8.441, 9.249], [1.047, 2.493, 4.247], [6.928, 5.999, 8.133]], "O": [[0.042, 8.943, 7.235], [9.095, 5.624, 5.559], [6.152, 6.73, 5.372], [2.006, 7.875, 2.91], [5.435, 7.205, 10.189], [2.654, 2.874, 10.572], [9.07, 10.679, 8.678], [3.481, 5.869, 11.156], [4.408, 5.788, 7.245], [10.403, 6.234, 9.8], [6.34, 4.108, 0.174], [2.946, 7.597, 6.164], [3.452, 11.045, 10.355], [5.724, 5.412, 2.546], [8.011, 7.664, 3.777], [10.259, 8.952, 3.255], [8.836, 7.628, 1.332], [9.894, 4.785, 1.35], [10.748, 5.251, 7.411], [0.716, 7.866, 0.639], [2.486, 11.107, 7.012], [0.704, 4.084, 9.38], [4.699, 10.236, 5.908], [9.297, 3.874, 9.272], [2.312, 2.659, 6.757], [8.014, 1.303, 1.361], [7.465, 1.845, 7.55], [10.668, 0.573, 4.95], [5.527, 8.457, 3.567], [7.431, 3.567, 2.542], [4.706, 10.765, 1.385], [6.394, 4.369, 6.009], [4.824, 1.301, 6.92], [4.953, 2.817, 2.025], [9.81, 10.782, 0.516], [5.403, 2.044, 9.213]], "Si": [[3.396, 10.302, 0.517], [1.941, 8.61, 1.442], [10.559, 4.837, 8.997], [6.007, 5.754, 6.734], [8.239, 10.94, 0.939], [7.627, 10.168, 9.258], [3.762, 0.296, 6.106], [10.653, 2.173, 4.529], [10.45, 4.759, 5.787], [8.209, 2.087, 2.868], [6.683, 8.149, 4.656], [6.083, 1.192, 8.008], [5.897, 9.627, 6.905], [10.851, 3.514, 1.727], [6.413, 7.488, 8.831], [1.385, 4.219, 3.917], [1.034, 2.557, 10.274], [3.803, 7.428, 7.523], [6.003, 4.029, 1.752], [3.731, 7.303, 10.461], [8.778, 8.666, 2.63], [2.541, 2.512, 5.123]], "Sr": [[4.757, 4.434, 9.722], [8.317, 5.518, 11.063], [5.709, 10.901, 3.568], [2.0, 5.125, 6.958], [5.467, 2.796, 4.577], [1.567, 9.744, 8.909], [5.689, 1.299, 0.135], [10.008, 8.612, 10.648], [1.242, 9.113, 5.283], [9.569, 1.382, 10.064], [3.882, 6.562, 3.801], [2.6, 2.23, 1.83], [9.301, 7.706, 7.179], [1.198, 5.533, 0.026], [6.079, 8.601, 0.991], [10.981, 6.638, 2.752], [8.543, 0.156, 6.074], [11.092, 11.189, 2.437]]}}, "run_times": ["melt and quench on the learned potential PET-MAD-S 1.6 (with VASP's single points, to correct its pressure), 6 runs (100 to 103 atoms): 5,651 to 7,016 s each on 4 vCPUs (AMD EPYC, Intel Xeon).", "r²SCAN+rVV10 relaxation in VASP, 6 runs (100 to 103 atoms): 254 to 3,477 s each on 16 vCPUs (AMD EPYC, Intel Xeon).", "r²SCAN response to a field in VASP, 4 runs (100 to 103 atoms): 1,003 to 1,655 s each on 16 vCPUs (AMD EPYC, Intel Xeon).", "r²SCAN+rVV10 force constants in VASP, 4 runs (100 to 103 atoms): 551 to 1,159 s each on 16 vCPUs (AMD EPYC).", "r²SCAN+rVV10 elastic constants in VASP, 5 runs (100 to 103 atoms): 828 to 1,629 s each on 16 vCPUs (AMD EPYC, Intel Xeon).", "HSE06 levels in VASP, 4 runs (100 to 103 atoms): 247 to 321 s each on 16 vCPUs (AMD EPYC).", "r²SCAN optical spectrum in VASP, 4 runs (100 to 103 atoms): 569 to 967 s each on 16 vCPUs (AMD EPYC).", "r²SCAN+rVV10 elastic constants in VASP, with no result: 1,439 s on 16 vCPUs (Intel Xeon)."]}